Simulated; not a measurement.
{"formula": "C10H12N6O", "space_group": "C2/c", "property": "electric field gradients and quadrupole couplings", "method": {"name": "r²SCAN+rVV10", "program": "dft", "known_error": "In our tests on 74 crystals, 83 quadrupole couplings of various elements lay typically 10% from the measured ones, and within 25% four times in five, though small ones can be far off."}, "notes": ["The gradients are for atoms at rest. Vzz is the tensor's principal value of largest size. A coupling is the size of eQVzz/h, for the isotope's tabulated quadrupole moment Q (Stone, IAEA, INDC(NDS)-0833, 2021). A site's number counts its element's sites in the structure's order.", "Our tests had no ²H, and no ¹⁴N in a molecule. Where water or a CH₃, NH₃ or NH₄ group turns, a measured coupling is an average, and can be far smaller."], "caution": "The crystal's structure or ground state is in some doubt; see the notes after the results.", "values": {"sites": {"C1": {"Vzz_1e21_V_per_m2": 4.1, "asymmetry": 0.07}, "C2": {"Vzz_1e21_V_per_m2": 4.23, "asymmetry": 0.04}, "C3": {"Vzz_1e21_V_per_m2": -4.12, "asymmetry": 0.47}, "C4": {"Vzz_1e21_V_per_m2": -2.91, "asymmetry": 0.06}, "C5": {"Vzz_1e21_V_per_m2": -3.09, "asymmetry": 0.02}, "H1": {"Vzz_1e21_V_per_m2": 2.68, "asymmetry": 0.08, "isotope": "2H", "quadrupole_coupling_size_MHz": 0.185, "highest_NQR_line_MHz": 0.143}, "H2": {"Vzz_1e21_V_per_m2": 2.75, "asymmetry": 0.09, "isotope": "2H", "quadrupole_coupling_size_MHz": 0.19, "highest_NQR_line_MHz": 0.147}, "H3": {"Vzz_1e21_V_per_m2": 2.69, "asymmetry": 0.08, "isotope": "2H", "quadrupole_coupling_size_MHz": 0.186, "highest_NQR_line_MHz": 0.143}, "H4": {"Vzz_1e21_V_per_m2": 2.77, "asymmetry": 0.08, "isotope": "2H", "quadrupole_coupling_size_MHz": 0.192, "highest_NQR_line_MHz": 0.148}, "H5": {"Vzz_1e21_V_per_m2": 2.7, "asymmetry": 0.09, "isotope": "2H", "quadrupole_coupling_size_MHz": 0.187, "highest_NQR_line_MHz": 0.144}, "H6": {"Vzz_1e21_V_per_m2": 2.71, "asymmetry": 0.09, "isotope": "2H", "quadrupole_coupling_size_MHz": 0.187, "highest_NQR_line_MHz": 0.145}, "O": {"Vzz_1e21_V_per_m2": 23.6, "asymmetry": 0.8, "isotope": "17O", "quadrupole_coupling_size_MHz": 14.6, "highest_NQR_line_MHz": 4.0}, "N1": {"Vzz_1e21_V_per_m2": 0.144, "asymmetry": 0.58, "Vzz_axis": "at 35° to its shortest bond (to C)", "isotope": "14N", "quadrupole_coupling_size_MHz": 0.071, "highest_NQR_line_MHz": 0.064}, "N2": {"Vzz_1e21_V_per_m2": 2.08, "asymmetry": 0.12, "Vzz_axis": "along b (towards a neighbouring O)", "isotope": "14N", "quadrupole_coupling_size_MHz": 1.03, "highest_NQR_line_MHz": 0.801}, "N3": {"Vzz_1e21_V_per_m2": -7.77, "asymmetry": 0.63, "Vzz_axis": "towards a neighbouring C", "isotope": "14N", "quadrupole_coupling_size_MHz": 3.84, "highest_NQR_line_MHz": 3.49}, "N4": {"Vzz_1e21_V_per_m2": -7.65, "asymmetry": 0.49, "Vzz_axis": "towards a neighbouring C", "isotope": "14N", "quadrupole_coupling_size_MHz": 3.78, "highest_NQR_line_MHz": 3.3}}}, "structure": {"cell": {"a": 11.384, "b": 16.433, "c": 6.204, "beta": 93.16}, "sites": [["C", "8f", 0.059, 0.1297, 0.0913], ["C", "8f", 0.0896, 0.2344, 0.3678], ["C", "8f", 0.1066, 0.4702, 0.7887], ["C", "8f", 0.1219, 0.3864, 0.8169], ["C", "8f", 0.2046, 0.478, 0.3113], ["H", "8f", 0.0083, 0.0945, 0.4988], ["H", "8f", 0.0441, 0.2724, 0.4797], ["H", "8f", 0.1059, 0.1688, 0.9838], ["H", "8f", 0.1198, 0.0895, 0.1808], ["H", "8f", 0.1326, 0.2716, 0.2505], ["H", "8f", 0.1525, 0.1949, 0.455], ["O", "4e", 0, 0.4145, 0.25], ["N", "4e", 0, 0.182, 0.25], ["N", "4e", 0, 0.4915, 0.25], ["N", "8f", 0.1428, 0.3179, 0.8448], ["N", "8f", 0.2114, 0.0619, 0.6682]], "relaxed_in": "r²SCAN+rVV10", "starting_structure": "a measured one from the Crystallography Open Database"}, "ground_state": {"method": "r²SCAN+rVV10", "program": "dft", "energy_above_hull_meV_per_atom": 379, "magnetic_order": "none"}, "notes_on_the_results": {"notes": ["By Löwdin's projections, N2's p orbital along the axis of Vzz holds 1.04 electrons, and the two across it 1.23 each on average; N3's p orbital along the axis of Vzz holds 1.48 electrons, and the two across it 1.10 each on average; N4's p orbital along the axis of Vzz holds 1.49 electrons, and the two across it 1.11 each on average. These counts move charge from anions to cations, so they compare only between sites with like neighbours, and to about 0.03 electron. In our tests such counts followed large changes of a gradient, but not always those of about 10%.", "The remaining notes are on the crystal's structure and ground state.", "In our tests on crystals of molecules, so narrow a gap in r²SCAN+rVV10 was typically 25 to 40% narrower than HSE06's, which may itself be too narrow."]}, "run_times": {"this_property": ["r²SCAN+rVV10 single point with electric field gradients (58 atoms, 72 k-points): 20 s on 16 vCPUs (AMD EPYC).", "r²SCAN+rVV10 single point (58 atoms, 72 k-points): 30 s on 16 vCPUs (AMD EPYC).", "Together these used 13 vCPU-minutes."]}}